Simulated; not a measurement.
{"formula": "Sc3Ru2Zn", "space_group": "P-3m1", "property": "electric field gradients and quadrupole couplings", "method": {"name": "r²SCAN", "program": "dft", "known_error": "In our tests on 74 crystals, 83 quadrupole couplings of various elements lay typically 10% from the measured ones, and within 25% four times in five, though small ones can be far off."}, "notes": ["The gradients are for atoms at rest. Vzz is the tensor's principal value of largest size. A coupling is the size of eQVzz/h, for the isotope's tabulated quadrupole moment Q (Stone, IAEA, INDC(NDS)-0833, 2021). A site's number counts its element's sites in the structure's order."], "caution": "Some of these results are doubtful; see the notes after them.", "values": {"sites": {"Sc1": {"Vzz_1e21_V_per_m2": -0.22, "asymmetry": 0.0, "Vzz_axis": "along c (towards a neighbouring Ru)", "isotope": "45Sc", "quadrupole_coupling_size_MHz": 1.19, "highest_NQR_line_MHz": 0.254}, "Sc2": {"Vzz_1e21_V_per_m2": 0.83, "asymmetry": 0.0, "Vzz_axis": "along c (along its bonds to Ru and Zn)", "isotope": "45Sc", "quadrupole_coupling_size_MHz": 4.43, "highest_NQR_line_MHz": 0.948}, "Sc3": {"Vzz_1e21_V_per_m2": -0.45, "asymmetry": 0.0, "Vzz_axis": "along c (along its bonds to Ru and Zn)", "isotope": "45Sc", "quadrupole_coupling_size_MHz": 2.37, "highest_NQR_line_MHz": 0.508}, "Ru1": {"Vzz_1e21_V_per_m2": 3.52, "asymmetry": 0.0, "isotope": "101Ru", "quadrupole_coupling_size_MHz": 39.2, "highest_NQR_line_MHz": 11.7}, "Ru2": {"Vzz_1e21_V_per_m2": -1.9, "asymmetry": 0.0, "isotope": "101Ru", "quadrupole_coupling_size_MHz": 21.2, "highest_NQR_line_MHz": 6.35}, "Ru3": {"Vzz_1e21_V_per_m2": 1.24, "asymmetry": 0.0, "isotope": "101Ru", "quadrupole_coupling_size_MHz": 13.8, "highest_NQR_line_MHz": 4.15}, "Zn": {"Vzz_1e21_V_per_m2": -0.1, "asymmetry": 0.0, "isotope": "67Zn", "quadrupole_coupling_size_MHz": 0.306, "highest_NQR_line_MHz": 0.092}}}, "structure": {"cell": {"a": 4.577, "c": 11.152}, "sites": [["Sc", "2c", 0, 0, 0.2414], ["Sc", "2d", "1/3", "2/3", 0.0758], ["Sc", "2d", "1/3", "2/3", 0.5842], ["Ru", "1a", 0, 0, 0], ["Ru", "1b", 0, 0, 0.5], ["Ru", "2d", "1/3", "2/3", 0.8292], ["Zn", "2d", "1/3", "2/3", 0.327]], "relaxed_in": "r²SCAN", "starting_structure": "a guess, made by putting other elements into another crystal's structure, and relaxing or resizing it with learned potentials"}, "ground_state": {"method": "r²SCAN", "program": "dft", "energy_above_hull_meV_per_atom": 11, "magnetic_order": "none"}, "notes_on_the_results": {"notes": ["At Ru1, Ru2, Ru3 and Zn, a coarser mesh of k-points may change the gradient by up to a quarter, or by 0.04 × 10²¹ V/m² where it is small.", "The remaining notes are on the crystal's structure and ground state.", "Another structure of this formula, one built by analogy with a form of Sc₃MgRu₂, in space group P4/mmm, lies 9 meV per atom below the crystal."]}, "run_times": {"this_property": ["r²SCAN single point with electric field gradients (12 atoms, 1,125 k-points): 20 s on 16 vCPUs (Intel Xeon).", "r²SCAN single point with electric field gradients (12 atoms, 605 k-points): 41 s on 4 vCPUs (Intel Xeon).", "Together these used 8.1 vCPU-minutes."]}}